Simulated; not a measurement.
{"step": "cyclo[CH2CH2CH2CH2CH]* → cyclo[CH2CH2CH2CHCH]* + H*", "face": "TiN(100)", "about": "Part of a network of reactions for the thermal atomic layer deposition of TiN on itself. The slab was cut from the crystal at rev-vdW-DF2's lattice (a = 4.230 Å), and is 6.4 Å thick, with its lowest 50% of atoms held and N and Ti outermost. In rev-vdW-DF2 it had the lowest surface energy of 6 endings with the film's own formula, of 6 low-index faces that aren't polar, each in its smallest cell. In rev-vdW-DF2's tests of this slab with Cl, CO and an adatom, a finer k-mesh than the energies' moved an energy of adsorption by up to 0.03 eV (1.4%), a wider cell (where the site was the same) by 0.010 eV (0.5%), and more held layers by 0.12 eV (6.2%), where the percentages are of those energies' mean size. Its low work function can bring the program's warning of density in the vacuum, but 7.5 Å more vacuum moved the energies of NH₃, NH₂ and Br by under 0.001 eV (0.1% of their binding). Vibrations are taken on a rigid slab, so by the reduced mass the stretch of a bond to one of its N, other than H's, can be a quarter or more too low.", "method": "Plane-wave PAW DFT in our DFT code. rev-vdW-DF2 made the structures and vibrations, from starts that learned potentials proposed, and r²SCAN+rVV10, optB88-vdW and RPBE are single points on those structures. optB88-vdW is close kin to rev-vdW-DF2, so their agreement shows little, and RPBE has no dispersion, so it binds large fragments too weakly. A star marks what is adsorbed. Each fragment is alone in its cell on a clean face, where a film that grows is crowded and rough. Energies are electronic, with no zero-point energy unless they say so. The slab is Ti48N48, with its lowest 48 atoms held, in a cell of 1.07 nm² by 25 Å, with a dipole correction. Its k-mesh is 2×2 shifted for structures and 3×3 for energies, which are extrapolated from a Gaussian smearing of 0.2 eV. Each energy had a search for lower electronic states. rev-vdW-DF2's also tested for a magnet, and the other methods have spin only where it found one. Wavenumbers are with the slab held still, so by the reduced mass the stretch of a bond to one of its atoms is too low, by up to about half where that atom is much the lighter. Reactants and products are each at their lowest found, and apart, from runs that aren't among those timed here. Atoms count as bonded within 1.22 times the sum of their covalent radii plus 0.1 Å, and hollows of different stacking aren't told apart.", "search": "The learned potential PET-MAD began 18 scans and 40 guesses with the bonds half made, and refined the lowest, which it also tried at 24 other places. Another learned potential climbed from 32 copies of the lowest tops. DFT tried 2 of the lowest paths, and a lower one may exist. Moves between sites and conformers are taken to be faster than the step. One calculator jumped between all these structures, which is the likely cause of any warning on its trajectory's energy.", "known_errors": ["Against 15 barriers of small molecules on Ru, Rh, Ir and NiAl, derived from measurements (three are those of functionals that match molecular beams, one of them RPBE), the mean absolute error was 0.41 eV (46% of the mean size) in rev-vdW-DF2, 0.50 (55%) in r²SCAN+rVV10, 0.35 (39%) in optB88-vdW and 0.16 (18%) in RPBE. On average rev-vdW-DF2 put the 7 from the gas 0.56 eV (77%) too low, the 5 splittings on the surface 0.29 eV (31%) too low and the 3 recombinations 0.28 eV (22%) too high. In rev-vdW-DF2, 29 differences between them of over 0.2 eV (0.87 on average) were 58% off, and 86% had the right sign. So rev-vdW-DF2 missed our pass mark (0.2 eV and 25%, with differences under 50% off and 85% right in sign). RPBE met it. Trends between faces are barely tested. No measured case had a halogen, a precursor or a large ligand, or was on Mo or a silicide.", "A random 162 steps were searched again on PET-MAD alone, about three times as hard and from another seed. In rev-vdW-DF2 its top was over 0.1 eV lower (about 14% of a typical barrier) in 24, and that much higher in 11. Only 10 of the lower ones were converged saddles that lead to the products, and those were at most 0.5 eV lower.", "As a test of the program alone, VASP made r²SCAN+rVV10 single points on the same structures for 1099 steps of smaller fragments without spin. Its barriers differed from our DFT code's by a mean 0.004 eV (0.6% of their mean size), and by at most 0.03."], "outcome": "The top is a saddle that was converged on DFT's forces, with a negative curvature along its mode. DFT relaxations from its two sides gave the structures before and after it. Those could stop at 0.05 eV/Å, so either may be a shelf and no true minimum.", "top_above_the_reactants_eV": {"rev-vdW-DF2": 1.06, "r²SCAN+rVV10": 1.18, "optB88-vdW": 1.08, "RPBE": 1.07, "range": "0.12 eV, 11% of their mean size (0.12 eV without RPBE)"}, "reaction_energy_eV": {"rev-vdW-DF2": 0.62, "r²SCAN+rVV10": 0.68, "optB88-vdW": 0.59, "RPBE": 0.58, "range": "0.10 eV, 16% of their mean size (0.09 eV without RPBE)", "signs": "agree"}, "rates": {"about": "By transition-state theory, at kT/h over the highest in free energy of the top and the two sides, with no tunnelling, diffusion or count of equivalent paths. Where two fragments meet, a constant is per site, and is to be multiplied by both coverages. The adsorbate's atoms vibrate harmonically on a rigid slab, with imaginary modes and those under 50 cm⁻¹ raised to that, which understates the entropy of what is loosely bound.", "°C": [200, 300, 400], "forward": {"rev-vdW-DF2_zero_point_change_to_the_top_eV": -0.14, "rev-vdW-DF2_prefactor_over_the_top_at_300_°C_per_s": "1.2e+13", "log10_rate_constant_per_s": {"rev-vdW-DF2": [3.2, 5.0, 6.3], "r²SCAN+rVV10": [1.9, 4.0, 5.4], "optB88-vdW": [3.0, 4.9, 6.2], "RPBE": [3.2, 5.0, 6.3], "range": [1.3, 1.0, 0.9], "range_without_RPBE": [1.3, 1.0, 0.9]}}, "backward": {"rev-vdW-DF2_zero_point_change_to_the_top_eV": -0.03, "rev-vdW-DF2_prefactor_over_the_top_at_300_°C_per_s": "1.9e+12", "log10_rate_constant_per_s": {"rev-vdW-DF2": [7.8, 8.6, 9.1], "r²SCAN+rVV10": [7.2, 8.1, 8.7], "optB88-vdW": [7.3, 8.2, 8.8], "RPBE": [7.4, 8.3, 8.9], "range": [0.6, 0.5, 0.4], "range_without_RPBE": [0.6, 0.5, 0.4]}}}, "in_rev-vdW-DF2": {"apart": {"cyclo[CH2CH2CH2CH2CH]*": "C to 1 Ti", "cyclo[CH2CH2CH2CHCH]*": "no bond to the slab", "H*": "H to 1 Ti"}, "along_the_path": {"before": {"eV_against_the_top_on_the_structures_mesh": -1.04, "parting_C3–H5_Å": 1.12, "bonded": "C to 1 Ti"}, "top": {"eV_against_the_top_on_the_structures_mesh": 0.0, "parting_C3–H5_Å": 1.79, "bonded": "C to 1 Ti; H to 1 Ti"}, "after": {"eV_against_the_top_on_the_structures_mesh": -0.48, "parting_C3–H5_Å": 2.94, "bonded": "H to 1 Ti"}}, "at_the_top": {"bonds_to_the_slab_Å": {"C1–Ti(s)": [2.56], "H5–Ti(s)": [1.83]}, "own_bonds_Å": {"C1–C3": 1.38, "C3–C6": 1.51, "C6–C9": 1.54, "C1–C12": 1.52, "C9–C12": 1.54}, "bader_charge_e": -0.52, "bader_charges_e": {"C1": -0.19, "C3": -0.0, "C6": 0.05, "C9": 0.05, "C12": 0.05}, "work_function_eV": {"clean": 3.17, "with_it": 3.26}, "d_band_centre_of_the_bonded_atoms_when_clean_eV": 0.79, "largest_move_of_a_slab_atom_Å": 0.14, "wavenumbers_cm-1": "572i 55 65 101 124 177 217 278 425 560 621 697 784 819 850 892 904 933 957 999 1010 1066 1079 1154 1186 1239 1261 1271 1310 1357 1416 1425 1448 1502 2841 2880 2891 2927 2998 3000 3011 3093", "structure_Å": "C1 0.00 0.00 2.49; H2 -0.31 1.03 2.25; C3 1.28 -0.28 2.93; H4 2.07 0.47 2.96; H5 2.33 -1.18 1.80; C6 1.24 -1.44 3.91; H7 1.14 -1.02 4.93; H8 2.14 -2.07 3.89; C9 -0.05 -2.17 3.50; H10 -0.49 -2.77 4.31; H11 0.18 -2.85 2.66; C12 -0.97 -1.05 3.00; H13 -1.71 -1.40 2.25; H14 -1.59 -0.64 3.83; Ti(s) 0.04 0.30 -0.05; Ti(s) 2.54 -1.35 -0.01"}}, "run_times": ["a search for a fragment's poses with the learned potential PET-MAD (110 atoms): 702 s on 16 vCPUs (Intel Xeon).", "a search for a step's saddles with the learned potential PET-MAD (110 atoms): 1,231 s on 16 vCPUs (AMD EPYC).", "rev-vdW-DF2 search for a saddle and its ends in our DFT code, with the learned potential PET-MAD choosing the steps (110 atoms): 1,401 s on 16 vCPUs (Intel Xeon).", "rev-vdW-DF2 relaxation of a slab in our DFT code (96 atoms): 72 s on 16 vCPUs (Intel Xeon).", "rev-vdW-DF2 single point on a slab in our DFT code, with a search for lower electronic states, 3 runs (96 to 110 atoms): 53 to 339 s each on 16 vCPUs (AMD EPYC, Intel Xeon).", "r²SCAN+rVV10 single point on a slab in our DFT code, with a search for lower electronic states, 2 runs (96 to 110 atoms): 141 to 164 s each on 16 vCPUs (AMD EPYC).", "optB88-vdW single point on a slab in our DFT code, with a search for lower electronic states, 2 runs (96 to 110 atoms): 53 to 100 s each on 16 vCPUs (AMD EPYC, Intel Xeon).", "RPBE single point on a slab in our DFT code, with a search for lower electronic states, 2 runs (96 to 110 atoms): 40 to 125 s each on 16 vCPUs (AMD EPYC, Intel Xeon).", "searches for saddles and their ends with a learned potential, and not DFT (110 atoms): 18 s on one shared H100.", "rev-vdW-DF2 force constants of an adsorbate by finite differences in our DFT code, 3 runs (110 atoms): 422 to 2,862 s each on 16 vCPUs (AMD EPYC, Intel Xeon)."]}